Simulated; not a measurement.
{"formula": "Mg14FeZn", "space_group": "P-6m2", "property": "orbital make-up of the electronic states", "method": {"name": "r²SCAN, with Löwdin's projections of the states", "program": "our DFT code", "known_error": "In our tests on 61 crystals, our DFT code and VASP agreed within 0.05 eV on a centre and 1 point on a share nine times in ten, but another choice of orbitals often changes a share by 10 to 60% of itself, and typically moves a centre by 0.1 eV, or by 0.3 for an early metal's d and 0.7 for a metal's p."}, "notes": ["Our DFT code projects the states on free atoms' orbitals, made orthogonal by Löwdin's method, and our own script averages over energy, so counts and shares are approximate.", "A shell's centre is the mean energy of the middle 80% of its filled states, over all its element's atoms, and its marks are the means around their 10% and 90% points. Its count includes its share of the bonds, so a formally empty shell has one too.", "In our tests against measurement (in arXiv:1505.05245 and arXiv:2007.11150), r²SCAN put the d states of Zn and Cd 1.6 to 3.2 eV too high.", "Energies are from the Fermi level, and states are counted down to −12 eV, or −17 for Zn 3d. A shell may have gaps between its marks, so its centre is a mean and needn't be a level. Weight in a distant band can pull a mark far out, and the centre too.", "Densities of states are of both spins, and are converged to about 5%, except beside narrow peaks and in dips. Those at the Fermi level are averaged over about 0.1 eV, so beside a steep edge they take in its tail.", "The remaining notes are on the crystal's structure and ground state.", "r²SCAN puts the magnetic metals Cr, Fe and Co too low in energy beside many of their compounds, so one that has been made can seem unstable, most of all where that element is among its competing phases.", "r²SCAN can give a metal moments that are too large, or that the real one lacks, and can choose the wrong order."], "caution": "Some of these results are doubtful; see the notes after them.", "values": {"filled_shells": {"Fe 3d": {"electrons_per_atom": 6.8, "centre_eV": -2.93, "lower_mark_eV": -3.9, "upper_mark_eV": -0.6}, "Zn 3d": {"electrons_per_atom": 10.0, "centre_eV": -7.41, "lower_mark_eV": -7.4, "upper_mark_eV": -7.4}}, "states_at_the_fermi_level_per_eV_per_atom": 0.46, "mean_states_per_eV_per_atom_in_ranges_from_the_fermi_level": {"−1.5 to 0 eV": 0.42, "−0.3 to 0 eV": 0.38, "0 to 0.3 eV": 0.43, "0 to 1.5 eV": 0.47}, "shares_at_the_fermi_level_percent": {"Fe 3d": 21, "the rest": 79}, "states_at_the_fermi_level_per_eV_per_atom_of_its_element": {"Fe 3d": 1.53, "Zn 3d": 0.004}}, "structure": {"cell": {"a": 6.23, "c": 9.945}, "sites": [["Mg", "2g", 0, 0, 0.2501], ["Mg", "3j", 0.8332, 0.1668, 0], ["Mg", "3k", 0.8339, 0.1661, 0.5], ["Mg", "6n", 0.4945, 0.5055, 0.2493], ["Fe", "1c", "1/3", "2/3", 0], ["Zn", "1d", "1/3", "2/3", 0.5]], "relaxed_in": "r²SCAN", "starting_structure": "a calculated one from the Alexandria database"}, "ground_state": {"method": "r²SCAN", "program": "our DFT code", "energy_above_hull_meV_per_atom": 88, "magnetic_order": "antiferromagnetic"}, "notes_on_the_results": {"notes": ["Within 1.5 eV of the Fermi level the density of states, per eV and atom and averaged over about 0.1 eV, is highest (0.54) at +1.45 eV. Within 1.5 eV of the Fermi level it is lowest (0.37) at −0.25 eV.", "The rest of the states lies in shells that aren't named, such as most elements' outer s, or in no orbital, as between the atoms. At the Fermi level it is so large that the named shells are a poor description. Most metals' empty p shells aren't projected on, so their neighbours' counts and shares take in part of that weight."]}, "run_times": {"this_property": ["Our DFT code, r²SCAN single point with density of states (32 atoms, 147 k-points, 576-point k-mesh for the density of states, spin-polarised): 3.4 min on 16 vCPUs (Intel Xeon)."]}}